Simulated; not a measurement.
{"formula": "NaMgP", "space_group": "P4/nmm", "property": "effective masses", "method": {"name": "r²SCAN without spin–orbit coupling or phonons, as the bare bands' conductivity masses, averaged over each edge's carriers at 300 K", "program": "The DFT code and BoltzTraP2 26.3.1", "known_error": "In our tests against HSE06 with spin–orbit coupling, r²SCAN's mean masses were 8% off for the electrons of 12 semiconductors and 13% off for the holes of nine, which were mostly too light."}, "notes": ["A carrier's mass is the harmonic mean over directions.", "The distance to the next band is the least at one k-point, among the states within 0.1 eV of the edge.", "The remaining notes are on the crystal's structure and ground state.", "The gap in r²SCAN is typically 20 to 30% too narrow, by our tests."], "caution": "The crystal's structure or ground state is in some doubt; see the notes after the results.", "structure": {"origin_choice": 2, "cell": {"a": 4.302, "c": 6.897}, "sites": [["Na", "2c", 0.25, 0.25, 0.3705], ["Mg", "2a", 0.75, 0.25, 0], ["P", "2c", 0.25, 0.25, 0.7898]], "relaxed_in": "r²SCAN", "starting_structure": "a calculated one, made by putting other elements into a structure from the Materials Project or the Crystallography Open Database and relaxing it with the learned potential PET-OMat"}, "values": {"electron_mass_mₑ": 0.37, "electron_masses_by_direction_mₑ": {"in the ab plane": 0.28, "along c": 0.91}, "electron_density_of_states_mass_mₑ": 0.64, "effective_density_of_conduction_states_at_300_K_per_cm3": 1.3e+19, "conduction_bottom_at": "Γ", "distance_to_the_next_conduction_band_eV": 0.0, "hole_mass_mₑ": 0.81, "hole_masses_by_direction_mₑ": {"in the ab plane": 0.59, "along c": 3.4}, "hole_density_of_states_mass_mₑ": 3.4, "effective_density_of_valence_states_at_300_K_per_cm3": 1.6e+20, "valence_top_at": "Γ", "distance_to_the_next_valence_band_eV": 0.0}, "ground_state": {"method": "r²SCAN", "program": "dft", "energy_above_hull_meV_per_atom": 5, "magnetic_order": "none"}, "notes_on_the_results": {"notes": ["Two bands meet at the valence top, to within 5 meV.", "The remaining notes are on the crystal's structure and ground state.", "The crystal lies 5 meV per atom above another structure of this formula, one from our own calculations in space group P4/nmm too but with its atoms arranged differently."]}, "run_times": {"this_property": ["r²SCAN single point with band energies, 5 runs (6 atoms, 64 k-points): from 3 s (bands at 2 k-points) to 8 s (bands at 252 k-points) on 4 vCPUs (Intel Xeon), summing to 27 s.", "r²SCAN single point with band energies, 2 runs (6 atoms, 64 k-points, bands at 320 k-points): 4 to 9 s each on 16 vCPUs.", "BoltzTraP2, band interpolation and Boltzmann transport (6 atoms, 5 bands, 767 irreducible k-points): 28 s on 4 vCPUs (AMD EPYC).", "Together these used 7.1 vCPU-minutes."]}}